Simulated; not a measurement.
{"reaction": "[Fe(CN)₅(H₂O)]²⁻ + CN⁻ ⇌ [Fe(CN)₆]³⁻ + H₂O", "what": "Binding of CN⁻, to give Fe(III) with 6 × cyanide, at a net charge of −3", "ligand": {"name": "cyanide", "as_a_neutral_molecule": "HCN", "SMILES_without_its_movable_protons,_and_with_its_donors_numbered": "[C-:1]#[N:2]"}, "about": "An equilibrium in water at 25 °C and infinite dilution, of the sort that decides what wet etches, cleans and polishes dissolve and keep in solution. A complex here has one central atom, and is given in its lowest form found, with whatever number of bound waters that has. Ions and ligands are crossed to fill series, so many of these species would really precipitate, polymerise or react further, or form too slowly to be seen, and none of that is considered.", "series": ["Binding of CN⁻, to give M(III) with 6 × cyanide, at a net charge of −3", "Binding of L, with a charge of −1, to give Fe(III) with 6 × L, at a net charge of −3", "Binding of CN⁻, to give Fe(III) with n × cyanide, at a net charge of +3 − n"], "method": {"solvent": "There are two models of the water, both inside a continuum. The fuller one gives each solute 12 explicit outer waters, beyond any that are bound to its centre. The other has no outer waters. The continuum has no hydrogen bonds, and hydrates small or highly charged ions too weakly, so without outer waters a reaction that neutralises charge is often too favourable by many powers of ten.", "structures": "The learned potential OrbMol-v2, with a cheap continuum and corrections from DFT, searched the number of bound waters, the donors, the protons' places, the shape and the conformation. The lowest forms were then relaxed in B3LYP-D4 by PySCF, in C-PCM water with SMD's radii, with def2-SVP on H to F, def2-TZVP on heavier atoms (less the main groups' f functions), and diffuse functions on N, chalcogens and halogens. They were ranked by their free energy in ωB97M-V, the main method, less 8 kJ/mol for each bound water, which is our estimate of its gain from outer waters. The lowest was given outer waters, as were any close second and any likely form with one or two more bound waters, which may last only among outer ones. The lowest of those was then taken, by that method and the potential's vibrations, or by DFT's own where those were in doubt. It's used in every method. The model with no outer waters uses the form from which that cluster was begun, which needn't be its own lowest. Except under its clusters, a species is described below as it is with no outer waters.", "outer_waters": "The learned potential searched about 250 arrangements of the outer waters on that form, and B3LYP-D4 relaxed the whole of the likeliest cluster in which the solute keeps its protons and ligands. Its vibrations are from one-sided differences of DFT's forces, less the potential's estimate of their anharmonic error. A solute X has the chemical potential of X(H₂O)₁₂, less that of (H₂O)₁₂ at a twelfth of the liquid's concentration. One minimum so stands for the liquid's many arrangements. Bound waters may come off as it relaxes, which leaves more than 12 outer ones, and those further ones are subtracted at water's own chemical potential. The solute's conformation isn't searched again among the waters, so it may keep an inner hydrogen bond that they would really open. A free ligand, or an ion with only water's ligands, usually has the mean of two or three independent searches. Any CCSD(T) value with outer waters is ωB97M-V's, plus what CCSD(T) changes in the reaction without them, in which each proton is for this counted as H₃O⁺ less H₂O. There is none if a species has another form among the waters.", "free_energies": "All methods share the terms for nuclear motion: a rigid rotor with B3LYP-D4's unscaled harmonic vibrations, from differences of its forces, with Grimme's free-rotor entropy for modes under about 100 cm⁻¹. Small imaginary wavenumbers, which waters' nearly free turns often give, count as real. The terms include the spin's multiplicity and the symmetry number, which for a complex and its clusters is that of its donors on the nearest ideal polyhedron, halved if it's chiral and its ligand isn't. A linear complex has the whole molecule's, if that is larger. Other forms, conformers and orbital degeneracy aren't counted. Solutes are at 1 mol/L, and water is the pure liquid.", "stand_ins": "So it searched again, with a closed-shell element standing in for the centre, for the forms and outer waters of [Fe(CN)₅(H₂O)]²⁻, and for the forms and outer waters of [Fe(CN)₆]³⁻. DFT relaxed both results with the real element, and the second was taken if it was clearly lower or a new form.", "energies": "Final energies are single points by PySCF, in the def2-TZVPD basis with density fitting, in SMD's continuum of water at 25 °C, with SMD18's radii for Br and I and at least 2 Å for each metal. Elements past Kr have def2's scalar-relativistic core potentials, and there is no other relativity, no spin–orbit coupling and no counterpoise correction. The second continuum is C-PCM, with 1.2 times the van der Waals radii (1.32 Å for H, and at least 2.4 Å for metals) and no surface tensions. The values in a vacuum are on the same structures. There most ions with two or more negative charges don't bind their last electrons, which only the basis holds in. Open shells are unrestricted. Several fillings of the centre's open shell were tried where its levels lie close.", "water": "With outer waters, a water molecule's chemical potential is the step from (H₂O)₁₂ to (H₂O)₁₃, by the means of about 16 searches of each. Without them, it's that of one molecule in the continuum, at 55.34 mol/L.", "properties": "Charges, spins and Wiberg's bond orders are of ωB97M-V's orbitals in SMD, in intrinsic atomic orbitals that are built on the free atoms' Hartree–Fock orbitals. The frontier levels are that calculation's too, where the lowest empty one is often a diffuse state, and the dipole is about the centre of mass.", "tests": "Of 464 species that were searched again with twice the starts, 13 came out over 14 kJ/mol lower with outer waters, which is 2.5 powers of ten in a constant, and 13 as much higher. The largest fall was 25 kJ/mol. Of 925 searches of outer waters on ions that had several, 1 ended over 25 kJ/mol above their middle one, or the lower of two. Such a stray is left out, but wouldn't be noticed in a complex with a ligand, which nearly always has only one. In 189 reactions with no outer waters, ωB97M-V/def2-QZVPPD was 2.9 kJ/mol from the main method on average (4.2% of their free energies' mean size). In 189 reactions with no outer waters, ωB97M-V by Psi4 was 0.9 kJ/mol from the main method on average (1.3% of their free energies' mean size).", "runs": "The runs below include those on rival forms, whose warnings needn't apply to the forms that are used."}, "results": [{"model": "with 12 outer waters", "equation": "[Fe(CN)₅(H₂O)]²⁻ + CN⁻ ⇌ [Fe(CN)₆]³⁻ + H₂O", "known_error": "Against 553 binding constants that were measured, or follow from measured constants, ωB97M-V's values with 12 outer waters were 2.5 powers of ten off on average (50% of their mean size), with a mean error of +1.8. The other methods' average misses were: PBE0-D3(BJ) 3.3, r²SCAN-D4 2.9, CCSD(T) 2.5 (on 131). Between like-charged cases that differ only in the ion or the ligand, the 2741 changes were off by 67% of their measured mean size, and 92% of the 1754 of a power of ten or more had the right sign. Within one oxidation state, the 2708 changes were off by 67% of their measured mean size, and 92% of the 1736 of a power of ten or more had the right sign. The check of ωB97M-V, whose marks were 2 powers of ten, 50% and 85%, was missed. For the 270 with a ligand that we class, like this one, as binding by one donor, the mean error was +0.3, with a standard deviation of 1.9. For the 19 with this ion, the mean error was +2.4, with a standard deviation of 4.2. For the 3 with this ligand, the mean error was +0.3. Too few have this case's charges to give an error for those.", "scatter": "Independent searches of one solute's outer waters scatter by about 6 kJ/mol, which here is a standard deviation of about 1.5 in the value.", "log₁₀ K of binding": {"ωB97M-V": 6.8, "PBE0-D3(BJ)": 9.0, "r²SCAN-D4": 7.2}, "agreement": "The 3 methods agree in sign, and span 2.2, or 32% of ωB97M-V's value. They share the structures and the model of the water, whose errors aren't in that spread."}, {"model": "with no outer waters", "equation": "[Fe(CN)₅(H₂O)]²⁻ + CN⁻ ⇌ [Fe(CN)₆]³⁻ + H₂O", "known_error": "Against 553 binding constants that were measured, or follow from measured constants, ωB97M-V's values with no outer waters were 9.3 powers of ten off on average (185% of their mean size), with a mean error of +9.3. The other methods' average misses were: PBE0-D3(BJ) 10.0, r²SCAN-D4 10.1, LC-ωPBE-D3(BJ) 10.4, CCSD(T) 9.1 (on 188). Between like-charged cases that differ only in the ion or the ligand, the 2741 changes were off by 121% of their measured mean size, and 93% of the 1754 of a power of ten or more had the right sign. Within one oxidation state, the 2708 changes were off by 120% of their measured mean size, and 93% of the 1736 of a power of ten or more had the right sign. The check of ωB97M-V, whose marks were 2 powers of ten, 50% and 85%, was missed. For the 270 with a ligand that we class, like this one, as binding by one donor, the mean error was +6.9, with a standard deviation of 5.1. For the 19 with this ion, the mean error was +18.2, with a standard deviation of 9.7. For the 3 with this ligand, the mean error was +0.2. Too few have this case's charges to give an error for those.", "log₁₀ K of binding": {"ωB97M-V": 11.7, "PBE0-D3(BJ)": 14.3, "r²SCAN-D4": 14.3, "LC-ωPBE-D3(BJ)": 14.9}, "agreement": "The 4 methods agree in sign, and span 3.2, or 27% of ωB97M-V's value. They share the structures and the model of the water, whose errors aren't in that spread.", "in_another_continuum": {"ωB97M-V in C-PCM": 10.3}}], "free_energy's_parts_kJ_per_mol": {"ωB97M-V energy in a vacuum": 383.4, "ωB97M-V SMD solvation": -465.5, "B3LYP-D4 nuclear motion, with spin and symmetry": 15.2, "total with no outer waters": -66.9, "ωB97M-V change to the model with outer waters": 28.2, "total with 12 outer waters": -38.6}, "species": [{"species": "[Fe(CN)₅(H₂O)]²⁻", "spin": "doublet", "spins_tried": ["sextet", "doublet"], "ωB97M-V_⟨S²⟩": 0.767, "coordination_number": 6, "shape": "octahedral", "opposite_each_other": ["C of CN and C of CN", "C of CN and C of CN", "C of CN and H₂O"], "bonds_to_the_centre": [{"donor": "C of CN", "B3LYP-D4_lengths_Å": [1.917, 1.963, 1.963, 1.964, 1.965], "ωB97M-V_bond_orders": [0.63, 0.47, 0.47, 0.47, 0.47]}, {"donor": "H₂O", "B3LYP-D4_lengths_Å": [2.038], "ωB97M-V_bond_orders": [0.22]}], "ωB97M-V_charges_e": {"Fe": 1.01, "CN, on average": -0.64, "H₂O": 0.18}, "ωB97M-V_spin_on_the_centre": 1.09, "most_positive_proton": {"on": "O", "ωB97M-V_charge_e": 0.442, "B3LYP-D4_bond_length_Å": 0.972}, "ωB97M-V_levels_eV": {"highest filled": -9.977, "lowest empty": -0.662}, "ωB97M-V_dipole_D": 11.11, "ωB97M-V_SMD_solvation_energy_kJ_per_mol": -699.1, "B3LYP-D4_zero_point_energy_kJ_per_mol": 173.8, "symmetry_number": 4, "searched": {"relaxations by the learned potential": 4004, "constitutions ranked by DFT": 186, "forms that DFT began to relax": 45}, "other_forms": [{"form": "[Fe(CN)₅(H₂O)]²⁻", "spin": "doublet", "shape": "octahedral", "donors": {"C of CN": 5, "H₂O": 1}, "free_energy_above_it_with_no_outer_waters_kJ_per_mol": {"ωB97M-V": 1.4, "PBE0-D3(BJ)": 1.3, "r²SCAN-D4": 1.5, "LC-ωPBE-D3(BJ)": 1.3}}], "its_clusters_with_outer_waters": [{"hydrogen_bonds_given_to_the_outer_waters": 2, "hydrogen_bonds_taken_from_them": 8, "ωB97M-V_charge_on_them_e": -0.2, "B3LYP-D4_bonds_to_the_centre_Å": {"C of CN": [1.932, 1.958, 1.959, 1.961, 1.962], "H₂O": [1.966]}, "ωB97M-V_chemical_potential_less_that_with_no_outer_waters_kJ_per_mol": -28.3}]}, {"species": "CN⁻", "spin": "singlet", "ωB97M-V_most_negative_donor's_charge_e": -0.61, "ωB97M-V_levels_eV": {"highest filled": -9.935, "lowest empty": 2.224}, "ωB97M-V_dipole_D": 0.54, "ωB97M-V_SMD_solvation_energy_kJ_per_mol": -266.2, "B3LYP-D4_zero_point_energy_kJ_per_mol": 12.9, "symmetry_number": 1, "searched": {"relaxations by the learned potential": 88, "constitutions ranked by DFT": 1, "forms that DFT began to relax": 4}, "its_clusters_with_outer_waters": [{"hydrogen_bonds_given_to_the_outer_waters": 0, "hydrogen_bonds_taken_from_them": 3, "ωB97M-V_charge_on_them_e": -0.23, "ωB97M-V_chemical_potential_less_that_with_no_outer_waters_kJ_per_mol": -8.0}, {"hydrogen_bonds_given_to_the_outer_waters": 0, "hydrogen_bonds_taken_from_them": 3, "ωB97M-V_charge_on_them_e": -0.22, "ωB97M-V_chemical_potential_less_that_with_no_outer_waters_kJ_per_mol": -2.8}, {"hydrogen_bonds_given_to_the_outer_waters": 0, "hydrogen_bonds_taken_from_them": 5, "ωB97M-V_charge_on_them_e": -0.25, "ωB97M-V_chemical_potential_less_that_with_no_outer_waters_kJ_per_mol": -12.7}]}, {"species": "[Fe(CN)₆]³⁻", "spin": "doublet", "spins_tried": ["sextet", "doublet"], "ωB97M-V_⟨S²⟩": 0.763, "coordination_number": 6, "shape": "octahedral", "bonds_to_the_centre": [{"donor": "C of CN", "B3LYP-D4_lengths_Å": [1.96, 1.96, 1.961, 1.961, 1.961, 1.961], "ωB97M-V_bond_orders": [0.48, 0.48, 0.47, 0.47, 0.47, 0.47]}], "ωB97M-V_charges_e": {"Fe": 0.92, "CN, on average": -0.65}, "ωB97M-V_spin_on_the_centre": 1.08, "ωB97M-V_levels_eV": {"highest filled": -9.612, "lowest empty": -0.726}, "ωB97M-V_dipole_D": 0.0, "ωB97M-V_SMD_solvation_energy_kJ_per_mol": -1399.9, "B3LYP-D4_zero_point_energy_kJ_per_mol": 128.9, "symmetry_number": 24, "searched": {"relaxations by the learned potential": 4576, "constitutions ranked by DFT": 75, "forms that DFT began to relax": 29}, "B3LYP-D4_harmonic_wavenumbers_cm⁻¹": "77 78 90 96 97 98 109 116 116 317 318 324 359 359 360 367 368 382 408 409 446 447 448 456 475 546 546 2219 2220 2220 2221 2221 2235", "B3LYP-D4_atoms_Å": "Fe 0.000 0.000 0.000; C -0.367 1.780 0.738; N -0.590 2.843 1.172; C 0.367 -1.780 -0.737; N 0.590 -2.843 -1.171; C 0.341 0.747 -1.781; N 0.539 1.195 -2.843; C -0.341 -0.746 1.781; N -0.538 -1.195 2.844; C 1.894 0.285 0.417; N 3.025 0.448 0.669; C -1.895 -0.284 -0.416; N -3.025 -0.448 -0.668", "its_clusters_with_outer_waters": [{"hydrogen_bonds_given_to_the_outer_waters": 0, "hydrogen_bonds_taken_from_them": 10, "ωB97M-V_charge_on_them_e": -0.56, "B3LYP-D4_bonds_to_the_centre_Å": {"C of CN": [1.95, 1.951, 1.953, 1.954, 1.956, 1.956]}, "ωB97M-V_chemical_potential_less_that_with_no_outer_waters_kJ_per_mol": -16.9}], "the_first_cluster's_B3LYP-D4_atoms_Å": "Fe 0.000 0.000 0.000; C -0.549 1.710 0.775; N -0.883 2.728 1.239; C 0.553 -1.698 -0.793; N 0.892 -2.693 -1.302; C 0.446 0.944 -1.647; N 0.720 1.479 -2.649; C -0.426 -0.964 1.641; N -0.662 -1.540 2.630; C 1.781 0.291 0.745; N 2.844 0.444 1.207; C -1.789 -0.297 -0.733; N -2.858 -0.471 -1.168; O 1.364 -2.180 4.610; H 1.254 -1.553 5.341; H 0.639 -1.960 3.986; O 0.849 -0.077 -5.111; H 0.790 0.492 -4.314; H 0.105 0.203 -5.666; O -1.661 5.176 2.391; H -1.386 4.307 2.012; H -1.641 5.042 3.350; O 0.501 -2.700 -4.268; H 0.576 -2.672 -3.294; H 0.618 -1.765 -4.559; O 5.257 1.637 2.300; H 5.440 1.061 3.074; H 4.448 1.248 1.904; O 2.479 -5.000 -2.074; H 2.549 -4.876 -3.046; H 1.933 -4.241 -1.781; O 5.609 -0.193 4.438; H 4.882 -0.758 4.069; H 5.251 0.170 5.262; O -2.179 -2.972 4.604; H -1.653 -2.485 3.932; H -1.519 -3.282 5.243; O -5.421 -0.826 -2.274; H -4.518 -0.729 -1.887; H -5.508 -1.772 -2.461; O 3.674 -1.639 3.172; H 2.858 -1.823 3.695; H 3.395 -0.991 2.496; O 2.488 -4.467 -4.860; H 3.287 -3.979 -5.112; H 1.794 -3.771 -4.727; O 1.540 3.491 -4.514; H 1.747 3.007 -5.327; H 1.261 2.793 -3.881"}], "run_times": ["a search by a learned potential (OrbMol-v2, with a cheap continuum), with single points by B3LYP-D4 in C-PCM water in PySCF, 6 runs (14 to 17 atoms): 167 to 431 s each on 16 vCPUs (AMD EPYC).", "relaxation of the likeliest forms by B3LYP-D4 in C-PCM water, in PySCF, 17 runs (11 to 14 atoms): 133 to 2,178 s each on 8 vCPUs (AMD EPYC, Intel Xeon).", "a search by a learned potential (OrbMol-v2, with a cheap continuum), with single points and forces by B3LYP-D4 in C-PCM water in PySCF, 8 runs (14 to 17 atoms): 194 to 762 s each on 16 vCPUs (AMD EPYC, Intel Xeon).", "a search by a learned potential (OrbMol-v2, with a cheap continuum and a closed-shell stand-in for the centre), with single points by B3LYP-D4 in C-PCM water in PySCF, 4 runs (16 to 17 atoms): 151 to 417 s each on 16 vCPUs (AMD EPYC, Intel Xeon).", "a search by a learned potential (OrbMol-v2, with a cheap continuum and a closed-shell stand-in for the centre), with single points and forces by B3LYP-D4 in C-PCM water in PySCF, 8 runs (16 to 17 atoms): 182 to 1,060 s each on 16 vCPUs (AMD EPYC, Intel Xeon).", "a search by a learned potential (OrbMol-v2, with a cheap continuum), with single points by B3LYP-D4 in C-PCM water in PySCF, 2 runs (2 to 3 atoms): 18 to 24 s each on 8 vCPUs (AMD EPYC).", "relaxation of the likeliest forms by B3LYP-D4 in C-PCM water, in PySCF, 2 runs (2 to 3 atoms): 17 to 29 s each on 4 vCPUs (AMD EPYC).", "vibrations by B3LYP-D4 in C-PCM water, in PySCF, 2 runs (2 to 3 atoms): 5 to 7 s each on 4 vCPUs (AMD EPYC).", "def2-TZVPD single points in PySCF, in four functionals in SMD water, and in ωB97M-V also in C-PCM and a vacuum, 26 runs (2 to 14 atoms): 11 to 1,560 s each on 4 vCPUs (AMD EPYC, Intel Xeon).", "vibrations by B3LYP-D4 in C-PCM water, in PySCF, 5 runs (13 to 14 atoms): 304 to 688 s each on 16 vCPUs (AMD EPYC, Intel Xeon).", "a search of outer waters by a learned potential (OrbMol-v2, with a cheap continuum), 6 runs (38 to 50 atoms): 283 to 963 s each on 32 vCPUs (AMD EPYC, Intel Xeon).", "relaxation with outer waters by B3LYP-D4 in C-PCM water, in PySCF, 9 runs (38 to 50 atoms): 224 to 5,179 s each on 16 vCPUs (AMD EPYC, Intel Xeon).", "a search of outer waters by a learned potential (OrbMol-v2, with a cheap continuum), with a closed-shell stand-in for the centre, 3 runs (49 to 50 atoms): 754 to 1,084 s each on 32 vCPUs (AMD EPYC, Intel Xeon).", "def2-TZVPD single points in PySCF, in three functionals in SMD water, 3 runs (49 to 50 atoms): 1,237 to 1,437 s each on 32 vCPUs (AMD EPYC, Intel Xeon).", "vibrations with outer waters by B3LYP-D4 in C-PCM water, in PySCF, 9 runs (38 to 50 atoms): 590 to 3,782 s each on 32 vCPUs (AMD EPYC, Intel Xeon).", "def2-TZVPD single points in PySCF, in three functionals in SMD water, 3 runs (38 atoms): 683 to 754 s each on 8 vCPUs (AMD EPYC)."]}